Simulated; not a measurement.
{"formula": "Ca2MgPt4Zn3", "space_group": "P-4m2", "property": "optical response and colour of a metal", "method": {"name": "r²SCAN", "program": "dft", "known_error": "In our tests on 21 metals, its reflectance near 633 nm missed the measured one by 4 percentage points in the median, but by 19 to 28 in copper, TiN and AuAl₂, and in an earlier test by 38 in VN."}, "notes": ["The spectrum is that of independent particles, without local fields or spin–orbit coupling. The free electrons' damping isn't calculated, but taken as 0.1 eV. The transitions between bands are smeared by 0.1 eV, and their lifetimes, which would smooth peaks and dips, are left out.", "A reflectance is a flat surface's at normal incidence, and the colour is that of its mirror reflection in daylight. They and ε are means over polarisations. The film is free-standing and has that mean ε, and the sunlight is AM1.5G. The sphere is far smaller than the wavelength, and a value for a range is a mean over photon energy.", "The lowest plasmon is taken as the first energy at which ε₁ rises through zero with an ε₂ under 2, or under 5 if that zero is sharp."], "structure": {"cell": {"a": 4.137, "c": 10.942}, "sites": [["Ca", "2g", 0, 0.5, 0.2636], ["Mg", "1a", 0, 0, 0], ["Pt", "1c", 0.5, 0.5, 0.5], ["Pt", "1d", 0, 0, 0.5], ["Pt", "2g", 0, 0.5, 0.8565], ["Zn", "1b", 0.5, 0.5, 0], ["Zn", "2g", 0, 0.5, 0.6313]], "relaxed_in": "r²SCAN", "starting_structure": "a calculated one from the Alexandria database"}, "values": {"unscreened_plasma_energy_of_free_electrons_eV": 4.39, "least_unscreened_plasma_energy_over_polarisations_eV": 4.21, "polarisation_of_plasmon_and_onset": "none, as they are those of the mean ε", "lowest_plasmon_eV": null, "interband_onset_eV": null, "reflectance_percent": {"450 nm": 52, "550 nm": 64, "633 nm": 64, "650 nm": 64}, "permittivity_at_633_nm": {"ε1": -7.7, "ε2": 19}, "interband_ε2": {"0.5 eV": 47, "0.75 eV": 45, "1 eV": 46, "1.25 eV": 33, "1.5 eV": 25, "2 eV": 18, "3 eV": 9.9, "5 eV": 4.5}, "plasmonic_quality_−ε1/ε2_at_633_nm": 0.41, "colour_CIELAB": {"L*": 84, "a*": -2, "b*": 9, "C*": 10}, "sunlight_absorbed_by_an_opaque_piece_percent": 36, "daylight_through_a_10_nm_film_percent": 28, "width_of_hyperbolic_range_eV": 0.0, "absorption_of_a_small_sphere_in_water_um2_per_um3": {"400 to 700 nm": 22, "700 to 1350 nm": 4.5}, "mean_interband_ε2_from_800_to_2500_nm": 39}, "ground_state": {"method": "r²SCAN", "program": "dft", "energy_above_hull_meV_per_atom": 54, "magnetic_order": "none"}, "notes_on_the_results": {"notes": ["The free electrons' plasma energy is 4.39 eV (4.5 across c and 4.2 along c). The mean ε₁ first rises through zero at 7.63 eV, but with an ε₂ of 2.6 that is too damped to count as a plasmon. With such a loss a zero counts only if its width is under a fifth of its energy, and this one's width is more than that energy. The mean ε has no plasmon up to 24 eV.", "The mean ε₂ of the transitions between bands is already over 1 at 0.3 eV, the lowest energy that is looked at, so no onset is given.", "At 633 nm, by axis, ε is −4.3 + 22i across c and −15 + 12i along c. Depending on the polarisation, it reflects 59% across c and 75% along c, a contrast of 16 points.", "The absorption of a small sphere of it in water has no strong, clear peak between 0.5 and 5 eV, but rises to 107 μm² per μm³ by 5 eV. The sphere's plasmon needs ε₁ near −3.5 and a small ε₂.", "From 3.92 eV to 4.35 eV, ε₁ is negative for one polarisation and positive for another, and that is the widest of several such stretches. But to count as hyperbolic it has to be larger in size than ε₂ in both, and no such range is 0.05 eV wide. Within that stretch it comes nearest at 4.20 eV, where ε is −2.8 + 5.8i across c and 0.60 + 7.2i along c."]}, "run_times": {"this_property": ["r²SCAN single point with independent-particle optics (10 atoms, 324 k-points, 162-point k-mesh for the optics, 156 bands, k·p interpolation between the k-points): 2.2 min on 4 vCPUs (AMD EPYC)."]}}